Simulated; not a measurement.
{"formula": "RuIr2Te6", "space_group": "C2/m", "property": "Mössbauer parameters", "of": {"nucleus": "193Ir"}, "method": {"name": "r²SCAN", "program": "dft", "known_error": "These runs use's own PAW data, which differ from the ground state's."}, "notes": ["Spin–orbit coupling is left out, which can move the gradients at and beside Ir and Te. In our tests it moved some heavy elements' by next to nothing, and Bi's in Bi₂Se₃ by over half."], "caution": "The crystal's structure or ground state is in some doubt; see the notes after the results.", "structure": {"cell": {"a": 19.938, "b": 4.027, "c": 5.388, "beta": 91}, "sites": [["Ru", "2a", 0, 0, 0], ["Ir", "4i", 0.3409, 0, 0.4878], ["Te", "4i", 0.1191, 0, 0.7898], ["Te", "4i", 0.2157, 0, 0.2636], ["Te", "4i", 0.4573, 0, 0.7185]], "relaxed_in": "r²SCAN", "starting_structure": "a calculated one, made by putting other elements into a structure from the Materials Project or the Crystallography Open Database and relaxing it with the learned potential PET-OMat"}, "values": {"sites": {"Ir": {"isomer_shift_mm_per_s": -0.62, "quadrupole_splitting_mm_per_s": 1.85, "Vzz_1e21_V_per_m2": 11.2, "asymmetry": 0.67, "Vzz_axis": "at 39° to its shortest bond (to Te)"}}}, "ground_state": {"method": "r²SCAN", "program": "dft", "energy_above_hull_meV_per_atom": 16, "magnetic_order": "none"}, "notes_on_the_results": {"notes": ["The parameters are for atoms at rest. Velocities are for the γ ray of 73 keV. The splitting has the sign of eQVzz, for the ground level's tabulated quadrupole moment Q of +751 mb (Stone, IAEA, INDC(NDS)-0833, 2021).", "By Löwdin's projections in the DFT code, Ir's d orbitals hold 8.13 electrons, and dxy + dx²−y² − (dxz + dyz)/2 − dz² is −0.02, with z along the axis of Vzz. These counts move charge from anions to cations, so they compare only between sites with like neighbours, and to about 0.03 electron. A positive imbalance makes Vzz more positive, but uneven p orbitals, which aren't counted, often outweigh it.", "The isomer shift is against Ir metal, from the density at the nucleus by a straight line that is fitted to the measured shifts of 7 sites. So few sites make the known error itself unsure, and five of them are complex ions, which we calculated in salts of our own choice.", "The remaining notes are on the crystal's structure and ground state.", "The ground state's bands, in r²SCAN, touch or overlap only slightly, and that functional can close a real gap."]}, "run_times": {"this_property": ["r²SCAN single point with electric field gradients (9 atoms, 1,980 k-points): 2.5 min on 16 vCPUs (Intel Xeon).", "r²SCAN single point with electric field gradients on a coarser k-mesh as a check (9 atoms, 960 k-points): 2.0 min on 4 vCPUs (Intel Xeon).", "r²SCAN single point (9 atoms, 384 k-points): 18 s on 16 vCPUs (AMD EPYC).", "Together these used 52 vCPU-minutes."]}}